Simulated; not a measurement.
{"formula": "Ni2PtCu", "space_group": "Cmmm", "property": "plasma frequency and Fermi velocity", "method": {"name": "r²SCAN", "program": "The DFT code and BoltzTraP2 26.3.1", "known_error": "In our tests on 28 metals, its plasma frequencies missed the measured ones by 13% in the median and were mostly too high, most of all in the magnets Fe and FeSn, at 1.7 and 2.6 times the measured."}, "notes": ["BoltzTraP2 interpolated the bands from 686 irreducible k-points. The sums over the Fermi surface are at 300 K, without spin–orbit coupling. The plasma frequency is Drude's, unscreened. All electrons are taken to have one mean free path λ, which isn't calculated. Correlations that make electrons heavier are left out.", "These are the figures of the magnetic order that is given, and can change much with that order.", "The remaining notes are on the crystal's structure and ground state.", "r²SCAN can give a metal moments that are too large, or that the real one lacks, and can choose the wrong order."], "structure": {"cell": {"a": 5.139, "b": 7.194, "c": 2.627}, "sites": [["Ni", "4e", 0.25, 0.25, 0], ["Pt", "2c", 0.5, 0, 0.5], ["Cu", "2d", 0, 0, 0.5]], "relaxed_in": "r²SCAN", "starting_structure": "a calculated one from the Alexandria database"}, "values": {"plasma_frequency_eV": 5.78, "rms_fermi_velocity_1e5_m_per_s": 4.27, "resistivity_times_mean_free_path_1e-16_ohm_m2": 7.35, "lowest_plasma_frequency_eV": 5.31, "highest_plasma_frequency_eV": 6.57, "resistivity_times_mean_free_path_along_best_axis_1e-16_ohm_m2": 5.87, "resistivity_times_mean_free_path_along_worst_axis_1e-16_ohm_m2": 8.83, "spin_polarisation_of_current_percent": 8}, "ground_state": {"method": "r²SCAN", "program": "dft", "energy_above_hull_meV_per_atom": 54, "magnetic_order": "ferromagnetic"}, "notes_on_the_results": {"notes": ["The plasma frequency is 6.57 eV along c, 5.38 along a and 5.31 along b, with a root mean square of 5.78.", "The resistivity times λ is 5.87 × 10⁻¹⁶ Ω m² along c, 8.05 along a and 8.83 along b, with a harmonic mean of 7.35.", "The mean plasma frequency is 4.26 eV for the majority spin and 3.91 eV for the minority spin, which add in squares. In these sums the two spins have 0.19 and 0.67 states per eV and atom, with root-mean-square velocities of 6.69 and 3.27 × 10⁵ m/s. With one relaxation time, the current's spin polarisation is 8%, in favour of the majority spin."]}, "run_times": {"this_property": ["r²SCAN single point with band energies, 3 runs (4 atoms, 4,732 k-points, spin-polarised): from 37 s (bands at 250 k-points) to 41 s (bands at 320 k-points) on 16 vCPUs (Intel Xeon), summing to 2.0 min.", "BoltzTraP2, band interpolation and Boltzmann transport, 2 runs (4 atoms, 15 bands): 27 s (686 irreducible k-points) and 29 s (250 irreducible k-points) on 4 vCPUs (AMD EPYC).", "Together these used 35 vCPU-minutes."]}}